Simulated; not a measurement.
{"formula": "BiO(IO3)", "space_group": "Pca2_1", "property": "relaxed structure and ground state", "method": {"name": "r²SCAN0", "program": "dft", "in_general": "The crystal is relaxed with density functional theory in a plane-wave PAW code, using r²SCAN0, a hybrid of r²SCAN with a quarter of exact exchange, with spin. DFT starts from a learned potential's guess (PET-MAD or PET-OMat) where that lies near the starting structure, and from the starting structure too where the guess goes far. A few collinear magnetic orders are tried wherever a moment survives, and the relaxation keeps the starting symmetry unless such an order lowers it. All this is at 0 K, for perfectly ordered crystals, without zero-point energy, spin–orbit coupling, a Hubbard U or long-range dispersion forces. Here r²SCAN relaxes each crystal first and searches its magnetic orders. r²SCAN0 then relaxes it again on a coarser k-mesh, and its energy is corrected to the usual mesh by the change that r²SCAN shows between the two. In HSE06, where we tested it, that leaves an error of about 2 meV per atom in an insulator, and up to 20 in a metal. Where both functionals give a crystal no moments and a gap of over 0.15 eV, and r²SCAN shows that the coarser mesh displaces its structure, that is corrected in the same way.", "caveats": ["Here k is in the reciprocal axes of the conventional cell. r²SCAN0 is meant for wide gaps. In our tests, those that it put under 5 eV were 0.8 eV too wide on average.", "Spin–orbit coupling, which is left out, may narrow this gap. In our tests on 266 insulators with bismuth, pooled over methods from PBE and r²SCAN to hybrids and G₀W₀, it took 0.45 eV off the gap in the median, and up to 1.7."]}, "values": {"volume_Å3_per_atom": 14.94, "density_g_per_cm3": 7.41, "formation_energy_eV_per_atom": -0.673, "band_gap_eV": 4.83, "least_direct_gap_eV": 5.1, "magnetic_order": "none"}, "structure": {"cell": {"a": 5.639, "b": 11.108, "c": 5.726}, "sites": [["Bi", "4a", 0.0283, 0.11, 0], ["I", "4a", 0.0033, 0.3667, 0.4676], ["O", "4a", 0.1244, 0.2227, 0.3724], ["O", "4a", 0.151, 0.7022, 0.2082], ["O", "4a", 0.2253, 0.0083, 0.7197], ["O", "4a", 0.2482, 0.4304, 0.1206]], "relaxed_in": "r²SCAN0", "starting_structure": "a measured one from the Crystallography Open Database", "before_relaxation": {"space_group": "Pca2_1", "cell": {"a": 5.658, "b": 11.039, "c": 5.748}, "sites": [["Bi", "4a", 0.0209, 0.1104, 0], ["I", "4a", 0.0023, 0.3671, 0.4755], ["O", "4a", 0.1206, 0.2196, 0.3801], ["O", "4a", 0.152, 0.7021, 0.2179], ["O", "4a", 0.2336, 0.0032, 0.7279], ["O", "4a", 0.2474, 0.4328, 0.1276]]}}, "measured": ["Measured at an unlisted temperature: a = 5.658 Å, b = 11.039 Å and c = 5.748 Å (Nguyen et al., Journal of the American Chemical Society, 2011; COD 4106584). The relaxed volume is 0.1% smaller. In the measured cell, the relaxed fractional coordinates put every atom within 0.08 Å of its measured place."], "notes_on_the_results": {"notes": ["Relaxed BiO(IO₃): space group Pca2_1, 24 atoms in the primitive cell, 14.94 Å³ per atom, 7.41 g/cm³", "Neighbours: Bi has 7 O at 2.19 to 2.86 Å [1 more O at 3.21 Å]. I has 3 O (2 at 1.80 and 1 at 1.82 Å) [IO₃ trigonal pyramid]. O1 has 1 I at 1.82 Å and 2 Bi at 2.44 and 2.53 Å. O2 has 1 I at 1.80 Å and 1 Bi at 2.86 Å (I–O–Bi 126°). O3 has 4 Bi (3 at 2.19 to 2.31 and 1 at 2.69 Å). O4 has 1 I at 1.80 Å. The shortest Bi–Bi distance is 3.73 Å.", "The strongest bonds, judged by their lengths, form layers, and the shortest contact between those is I–O at 2.80 Å.", "Formation energy: −0.673 eV per atom, from rhombohedral Bi (space group R-3m), solid I₂ (space group Cmce) and O₂ molecules.", "Magnetism: no moments.", "r²SCAN had relaxed the crystal to 15.07 Å³ per atom.", "Band gap (r²SCAN0): 4.83 eV, indirect, from a point near k = (0.48, 0.34, 0) to the zone-boundary point k = (0, 0.5, 0). The least direct gap is 5.10 eV, at a point near k = (0.06, 0.5, 0). Spin–orbit coupling, which is left out, may narrow this gap. In our tests on 266 insulators with bismuth, pooled over methods from PBE and r²SCAN to hybrids and G₀W₀, it took 0.45 eV off the gap in the median, and up to 1.7. On this structure r²SCAN's gap is 3.07 eV, and its least direct gap is 3.33 eV. Here k is in the reciprocal axes of the conventional cell. r²SCAN0 is meant for wide gaps. In our tests, those that it put under 5 eV were 0.8 eV too wide on average."]}, "run_times": {"this_calculation": ["r²SCAN single point, 2 runs (24 atoms): 13 s (18 k-points) and 30 s (24 k-points, spin-polarised) on 4 vCPUs (AMD EPYC).", "r²SCAN single point (24 atoms, 120 k-points): 16 s on 16 vCPUs (Intel Xeon).", "r²SCAN relaxation, 2 runs (24 atoms): 18 s (24 k-points, 11 steps) and 19 s (100 k-points, 2 steps) on 16 vCPUs.", "r²SCAN0 relaxation (24 atoms, 18 k-points, 11 steps): 1.7 min on 16 vCPUs (AMD EPYC).", "r²SCAN single point with band energies, 3 runs (24 atoms, 24 k-points): from 9 s (bands at 25 k-points) to 24 s (bands at 58 k-points) on 16 vCPUs, summing to 44 s.", "r²SCAN0 single point with band energies (24 atoms, 18 k-points, bands at 4 k-points): 66 s on 16 vCPUs (Intel Xeon).", "Together these used 74 vCPU-minutes."]}}